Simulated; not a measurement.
{"formula": "Ho3Co11B4", "space_group": "P6/mmm", "property": "magnetic moments under pressure", "method": {"name": "r²SCAN, from cells of slightly less and more volume with the shape and atoms relaxed, at 0 K", "program": "our DFT code", "known_error": "In our tests of r²SCAN on three strongly magnetic metals, the net moment's fall with pressure was within 12% of the measured one in two of them, but three times too small in YFe₂, and in 29 crystals whose d ln m/d ln V was 1 or more, another meta-GGA found no magnetic order in half, and typically differed by a factor of two in the rest; none of those tests used our PAW files with 4f in the core."}, "notes": ["The remaining notes are on the crystal's structure and ground state.", "Ho is calculated as trivalent, with its 4f electrons held in the core, so their moment and levels are left out. Its PAW file is pslibrary's, regenerated with an added f projector that was set by agreement with VASP.", "r²SCAN puts the magnetic metals Cr, Fe and Co too low in energy beside many of their compounds, so one that has been made can seem unstable, most of all where that element is among its competing phases.", "r²SCAN can give a metal moments that are too large, or that the real one lacks, and can choose the wrong order."], "caution": "Some of these results are doubtful; see the notes after them.", "structure": {"cell": {"a": 5.007, "c": 9.66}, "sites": [["Ho", "1a", 0, 0, 0], ["Ho", "2e", 0, 0, 0.3444], ["Co", "2c", "1/3", "2/3", 0], ["Co", "3g", 0.5, 0, 0.5], ["Co", "6i", 0.5, 0, 0.1996], ["B", "4h", "1/3", "2/3", 0.3519]], "relaxed_in": "r²SCAN", "starting_structure": "a calculated one from the Materials Project"}, "values": {"log_moment_slope_with_log_volume": 1.28, "hydrostatic_bulk_modulus_GPa": 183}, "ground_state": {"method": "r²SCAN", "program": "our DFT code", "energy_above_hull_meV_per_atom": 33, "magnetic_order_without_4f_moments": "ferromagnetic", "kind_of_order_is_decided_in_this_method": false}, "notes_on_the_results": {"notes": ["With 2% less and more volume (steps of 0.02 in ln V), and the shape and atoms relaxed, in the same magnetic order, the pressure changes by +3.81 and −3.52 GPa, which is a bulk modulus of 183 GPa. Each 1% of volume changes a by 0.35% and c by 0.31%.", "The integral of the spin density's size, which is 0.82 μB per atom, changes by −2.71% when squeezed and by +2.42% when stretched, so d ln m/d ln V is 1.28. The net moment changes by −0.251 and +0.209 μB per formula unit.", "Its elastic constants didn't settle whether the structure is mechanically stable, and these results are for it with its symmetry kept.", "The remaining notes are on the crystal's structure and ground state.", "The magnetic order is undecided, since the lowest states are too close to rank with confidence."]}, "run_times": {"this_property": ["Our DFT code, r²SCAN relaxation in a fixed cell, 5 runs (18 atoms, 500 k-points, spin-polarised): from 88 s (3 steps) to 2.3 min (4 steps) on 16 vCPUs (AMD EPYC), summing to 9.7 min."]}}